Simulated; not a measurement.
{"formula": "CePt3B", "space_group": "P4mm", "property": "optical response and colour of a metal", "method": {"name": "r²SCAN", "program": "dft", "known_error": "In our tests on 21 metals, its reflectance near 633 nm missed the measured one by 4 percentage points in the median, but by 19 to 28 in copper, TiN and AuAl₂, and in an earlier test by 38 in VN."}, "notes": ["The spectrum is that of independent particles, without local fields or spin–orbit coupling. The free electrons' damping isn't calculated, but taken as 0.1 eV. The transitions between bands are smeared by 0.1 eV, and their lifetimes, which would smooth peaks and dips, are left out.", "A reflectance is a flat surface's at normal incidence, and the colour is that of its mirror reflection in daylight. They and ε are means over polarisations. The film is free-standing and has that mean ε, and the sunlight is AM1.5G. The sphere is far smaller than the wavelength, and a value for a range is a mean over photon energy.", "These are the figures of the magnetic order that is given, and can change much with that order. The plasma energy and colour can be far off if the moments are false. Correlation, which makes the electrons of a narrow f band heavier, is left out, so the real plasma energies are probably lower. r²SCAN misplaces the f levels of Ce, so the transitions from or to them are unreliable.", "The lowest plasmon is taken as the first energy at which ε₁ rises through zero with an ε₂ under 2, or under 5 if that zero is sharp. The strongest peak of energy loss can lie far higher. Over 8 eV ε₁ often grazes zero, so the plasmon can be many eV wide, and another zero could have counted. Its energy hasn't been tested against measurement.", "The remaining notes are on the crystal's structure and ground state.", "r²SCAN leaves the 4f electron of trivalent Ce at the Fermi level, which can make an insulator a metal. A partly filled 4f shell has several states in r²SCAN, and a calculation can end in one that is up to 0.1 eV per atom above the lowest.", "r²SCAN can give a metal moments that are too large, or that the real one lacks, and can choose the wrong order."], "caution": "The crystal's structure or ground state is in some doubt; see the notes after the results.", "structure": {"cell": {"a": 3.999, "c": 5.135}, "sites": [["Ce", "1a", 0, 0, 0], ["Pt", "1b", 0.5, 0.5, 0.1224], ["Pt", "2c", 0.5, 0, 0.5215], ["B", "1b", 0.5, 0.5, 0.7109]], "relaxed_in": "r²SCAN", "starting_structure": "a calculated one from the Materials Project"}, "values": {"unscreened_plasma_energy_of_free_electrons_eV": 3.12, "least_unscreened_plasma_energy_over_polarisations_eV": 2.84, "polarisation_of_plasmon_and_onset": "along c", "lowest_plasmon_eV": 13.85, "interband_onset_eV": null, "reflectance_percent": {"450 nm": 55, "550 nm": 53, "633 nm": 62, "650 nm": 61}, "permittivity_at_633_nm": {"ε1": 2.5, "ε2": 34}, "interband_ε2": {"0.5 eV": 33, "0.75 eV": 25, "1 eV": 30, "1.25 eV": 34, "1.5 eV": 30, "2 eV": 32, "3 eV": 17, "5 eV": 8.1}, "colour_CIELAB": {"L*": 80, "a*": 5, "b*": 1, "C*": 5}, "sunlight_absorbed_by_an_opaque_piece_percent": 43, "daylight_through_a_10_nm_film_percent": 18, "width_of_hyperbolic_range_eV": 0.0, "absorption_of_a_small_sphere_in_water_um2_per_um3": {"400 to 700 nm": 12, "700 to 1350 nm": 3.2}, "mean_interband_ε2_from_800_to_2500_nm": 30}, "ground_state": {"method": "r²SCAN", "program": "dft", "energy_above_hull_meV_per_atom": 0, "magnetic_order": "ferromagnetic", "kind_of_order_is_decided_in_this_method": false}, "notes_on_the_results": {"notes": ["The free electrons' plasma energy is 3.12 eV (2.8 across c and 3.6 along c). The plasmon is given for light polarised along c, where the crystal conducts best. That polarisation's ε₁ first rises through zero at 0.62 eV, but with an ε₂ of 38 that is too damped to count as a plasmon. The lowest zero that is sharp, or has little loss, is the plasmon at 13.85 eV.", "Up to 8 eV, the mean ε₂ of the transitions between bands has a local peak of 34 at 1.2 eV. For light polarised along c, the ε₂ of the transitions between bands is already over 1 at 0.3 eV, the lowest energy that is looked at, so no onset is given. A clear window, in which it stays under 1 just above the plasmon, is looked for only where the plasmon lies under 5 eV.", "At 633 nm, by axis, ε is 6.7 + 39i across c and −5.8 + 24i along c.", "The absorption of a small sphere of it in water has no strong, clear peak between 0.5 and 5 eV, but rises to 64 μm² per μm³ by 5 eV. The sphere's plasmon needs ε₁ near −3.5 and a small ε₂.", "From 5.69 eV to 7.39 eV, ε₁ is negative for one polarisation and positive for another, and that is the widest of several such stretches. But to count as hyperbolic it has to be larger in size than ε₂ in both, and no such range is 0.05 eV wide. Within that stretch it comes nearest at 6.57 eV, where ε is −0.70 + 5.0i across c and 0.81 + 5.6i along c.", "The remaining notes are on the crystal's structure and ground state.", "The magnetic order is undecided, since the lowest states are too close to rank with confidence."]}, "run_times": {"this_property": ["r²SCAN single point with independent-particle optics (5 atoms, 1,200 k-points, 53 empty bands, spin-polarised): 33 min on 4 vCPUs (AMD EPYC)."]}}